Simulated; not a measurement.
{"formula": "CaAg2TiF8", "space_group": "P2/m", "property": "dielectric response", "method": {"name": "r²SCAN perturbation theory, at 0 K", "program": "dft"}, "notes": ["The indices and the reflectance, at normal incidence, hold well below the gap and above the vibrations, and the polarisability is by Clausius and Mossotti's relation. A single permittivity is a mean over directions, and the single index and the reflectance follow from the mean electronic permittivity. The principal indices are listed lowest first, and the birefringence is their spread.", "Tensors have x along a and y in the plane of a and b, and a Born tensor is that of the atom at its site's listed position, with a row for each direction of the field. An element's sites are numbered in the structure's order.", "The listed frequencies are harmonic, at Γ and transverse, with each degenerate set given once, and a negative one is imaginary. Stability away from Γ wasn't calculated.", "The remaining notes are on the crystal's structure and ground state.", "r²SCAN puts Cu's and Ag's filled d levels too high, so such a compound's gap is typically 1 to 2 eV too narrow, and can close."], "caution": "Some of these results are doubtful; see the notes after them.", "structure": {"cell": {"a": 4.711, "b": 6.807, "c": 5.661, "beta": 92.89}, "sites": [["Ag", "2i", 0, 0.259, 0], ["Ca", "1g", 0.5, 0, 0.5], ["Ti", "1h", 0.5, 0.5, 0.5], ["F", "2m", 0.1314, 0, 0.2539], ["F", "2n", 0.1768, 0.5, 0.2986], ["F", "4o", 0.3574, 0.2944, 0.6848]], "relaxed_in": "r²SCAN", "starting_structure": "a calculated one from the Alexandria database"}, "values": {"static_permittivity": null, "electronic_permittivity": 2.75, "ionic_permittivity": null, "refractive_index": 1.66, "principal_refractive_indices": [1.607, 1.636, 1.728], "birefringence": 0.121, "reflectance_below_the_gap": 0.061, "electronic_polarisability_Å3_per_formula_unit": 15.9, "static_permittivity_tensor": null, "electronic_permittivity_tensor": [[2.69, 0, 0.18], [0, 2.68, 0], [0.18, 0, 2.88]], "born_charges_e": [{"site": "Ag", "mean": 1.33, "tensor": [[1.0, 0, 0.05], [0, 1.44, 0], [-0.02, 0, 1.54]]}, {"site": "Ca", "mean": 2.45, "tensor": [[2.37, 0, 0.41], [0, 2.88, 0], [0.49, 0, 2.1]]}, {"site": "Ti", "mean": 4.76, "tensor": [[4.88, 0, 0.3], [0, 4.5, 0], [0.66, 0, 4.9]]}, {"site": "F1", "mean": -1.24, "tensor": [[-1.08, 0, -0.38], [0, -1.42, 0], [-0.36, 0, -1.23]]}, {"site": "F2", "mean": -1.26, "tensor": [[-1.59, 0, -0.95], [0, -0.7, 0], [-0.93, 0, -1.51]]}, {"site": "F3", "mean": -1.21, "tensor": [[-0.98, -0.35, 0.46], [-0.25, -1.5, 0.38], [0.37, 0.5, -1.15]]}], "infrared_active_frequencies_cm-1": [-62, 74, 82, 94, 111, 162, 165, 182, 197, 256, 256, 267, 288, 332, 374, 501, 558, 567], "permittivity_that_each_adds": null, "other_optical_frequencies_cm-1": [42, 72, 82, 96, 115, 163, 191, 206, 278, 281, 323, 392, 446, 467, 586], "highest_polar_longitudinal_frequency_cm-1": 668}, "ground_state": {"method": "r²SCAN", "program": "dft", "energy_above_hull_meV_per_atom": 81, "magnetic_order": "none"}, "notes_on_the_results": {"notes": ["The static permittivity is too unsure to count as a result. A vibration at Γ is imaginary, at 62i cm⁻¹, so in r²SCAN the crystal would distort, unless zero-point motion or heat holds it. The ions' response holds only at a minimum. Moving the atoms along the vibration at 62i cm⁻¹ would lower the space group to Pm. From the electrons and the real vibrations alone, the static permittivity would be 7.91 along b, and from 5.42 to 7.35 in the plane of a and c, with a mean of 6.89. That leaves out a polar vibration that came out imaginary or at zero, so a real crystal's value may be far higher for a field along that vibration's dipole.", "The lowest optical vibration's kinetic energy is 59% F and 33% Ca, and the highest one's 100% F.", "By site, the lowest vibration's kinetic energy is 51% F1 and 33% Ca.", "The structure's symmetry forbids piezoelectricity."], "on_the_method": {"known_error": "In our tests against measurements, in r²SCAN, electronic permittivities under 5, in transition metals' compounds, were typically 10% off (4 crystals)."}}, "run_times": {"this_property": ["r²SCAN DFPT Γ-point phonons, permittivity and Born charges with their ground state (12 atoms, 80 k-points, further k-points of its own for the field's response): 61 s on 16 vCPUs (Intel Xeon)."]}}